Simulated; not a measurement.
{"formula": "Hf4Nb2In3C3", "space_group": "C2/c", "property": "orbital make-up of the electronic states", "method": {"name": "r²SCAN, with Löwdin's projections of the states", "program": "our DFT code", "known_error": "In our tests on 61 crystals, our DFT code and VASP agreed within 0.05 eV on a centre and 1 point on a share nine times in ten, but another choice of orbitals often changes a share by 10 to 60% of itself, and typically moves a centre by 0.1 eV, or by 0.3 for an early metal's d and 0.7 for a metal's p."}, "notes": ["Our DFT code projects the states on free atoms' orbitals, made orthogonal by Löwdin's method, and our own script averages over energy, so counts and shares are approximate.", "A shell's centre is the mean energy of the middle 80% of its filled states, over all its element's atoms, and its marks are the means around their 10% and 90% points. Its count includes its share of the bonds, so a formally empty shell has one too.", "Energies are from the Fermi level, and states are counted down to −17 eV. A shell may have gaps between its marks, so its centre is a mean and needn't be a level. Weight in a distant band can pull a mark far out, and the centre too.", "Densities of states are of both spins, and are converged to about 5%, except beside narrow peaks and in dips. Those at the Fermi level are averaged over about 0.1 eV, so beside a steep edge they take in its tail.", "The rest of the states lies in shells that aren't named, such as most elements' outer s, or in no orbital, as between the atoms. Most metals' empty p shells aren't projected on, so their neighbours' counts and shares take in part of that weight.", "These states are calculated without spin–orbit coupling, which would split Hf 5d and In 5p."], "structure": {"cell": {"a": 9.796, "b": 5.661, "c": 14.994, "beta": 102.56}, "sites": [["Hf", "8f", 0.1119, 0.0804, 0.0854], ["Hf", "8f", 0.2201, 0.0847, 0.4145], ["Nb", "8f", 0.0586, 0.4157, 0.922], ["In", "4e", 0, 0.9022, 0.25], ["In", "8f", 0.1595, 0.4234, 0.2492], ["C", "4c", 0.25, 0.25, 0], ["C", "8f", 0.0829, 0.2509, 0.5]], "relaxed_in": "r²SCAN", "starting_structure": "a calculated one from the Open Quantum Materials Database"}, "values": {"filled_shells": {"Hf 5d": {"electrons_per_atom": 2.9, "centre_eV": -3.01, "lower_mark_eV": null, "upper_mark_eV": -0.7}, "Nb 4d": {"electrons_per_atom": 4.1, "centre_eV": -2.93, "lower_mark_eV": null, "upper_mark_eV": -0.7}, "In 5s": {"electrons_per_atom": 1.1, "centre_eV": -5.71, "lower_mark_eV": -8.4, "upper_mark_eV": -2.5}, "In 5p": {"electrons_per_atom": 2.2, "centre_eV": -2.91, "lower_mark_eV": -7.1, "upper_mark_eV": -1.1}, "C 2p": {"electrons_per_atom": 3.2, "centre_eV": -4.1, "lower_mark_eV": -5.6, "upper_mark_eV": -2.8}}, "states_at_the_fermi_level_per_eV_per_atom": 0.42, "mean_states_per_eV_per_atom_in_ranges_from_the_fermi_level": {"−1.5 to 0 eV": 0.4, "−0.3 to 0 eV": 0.34, "0 to 0.3 eV": 0.37, "0 to 1.5 eV": 0.41}, "shares_at_the_fermi_level_percent": {"Hf 5d": 46, "Nb 4d": 37, "In 5p": 7, "C 2p": 3, "In 5s": 1, "the rest": 6}, "states_at_the_fermi_level_per_eV_per_atom_of_its_element": {"Hf 5d": 0.57, "Nb 4d": 0.94, "In 5s": 0.017, "In 5p": 0.12, "C 2p": 0.044}}, "ground_state": {"method": "r²SCAN", "program": "our DFT code", "energy_above_hull_meV_per_atom": 0, "magnetic_order": "none"}, "notes_on_the_results": {"notes": ["Part of Hf 5d lies far down, among the s bands, which pull its lower mark down to −8.3 eV, so that isn't given as a value.", "Part of Nb 4d lies far down, among the s bands, which pull its lower mark down to −7.3 eV, so that isn't given as a value.", "Within 1.5 eV of the Fermi level the density of states, per eV and atom and averaged over about 0.1 eV, is highest (0.81) at the lower end of that range. Within 1.5 eV of the Fermi level it is lowest (0.24) at −0.60 eV."]}, "run_times": {"this_property": ["Our DFT code, r²SCAN single point with density of states (24 atoms, 147 k-points, 980-point k-mesh for the density of states): 5.7 min on 16 vCPUs (Intel Xeon)."]}}